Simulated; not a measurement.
{"formula": "SrLaAsSe", "space_group": "R3m", "property": "point defect", "of": {"defect": "O on As's site"}, "method": {"name": "r²SCAN+rVV10 supercell at one k-point, searched from several starting structures in PBEsol, corrected for its size, and set against HSE06's band edges", "program": "VASP 6.6.1, with our DFT code for the band edges and the permittivity, and pydefect 0.10.1 for the correction"}, "notes": ["Charges from +1 to −1 were calculated, in a supercell of 48 atoms whose images lie 11.7 Å apart. There, at one mean-value k-point, away from Γ, VASP relaxed ten defect structures with PBEsol, and then, with r²SCAN+rVV10, the best at each charge that the defect held. A relaxation stops, often at its first step in the second functional, once it is predicted to gain under 4 meV more in the first or 8 meV in the second, and that gain is counted. One that runs out of steps may have up to 50 meV left. The size correction (after Kumagai and Oba) uses a static permittivity of 14.8 to 19.6 by axis.", "Only the nearest neighbours are listed, so longer bonds may be left out.", "The remaining notes are on the crystal's structure and ground state.", "The gap in r²SCAN+rVV10 is typically 20 to 30% too narrow, by our tests."], "caution": "Some of these results are doubtful; see the notes after them.", "structure": {"cell": {"a": 4.402, "c": 21.583}, "sites": [["Sr", "3a", 0, 0, 0], ["La", "3a", 0, 0, 0.4933], ["As", "3a", 0, 0, 0.753], ["Se", "3a", 0, 0, 0.2456]], "relaxed_in": "r²SCAN+rVV10", "starting_structure": "a calculated one from the Alexandria database"}, "values": {"host_band_gap_eV": 1.36, "stable_charges": [1, 0], "transition_levels": [{"charges": "+1/0", "above_valence_band_eV": 1.35, "below_conduction_band_eV": 0.02, "kind": "shallow donor"}], "formation_energy_with_fermi_level_at_valence_band_top_eV": {"+1": -0.56, "0": 0.79}, "formation_energy_with_fermi_level_in_mid_gap_eV": 0.13, "growth_for_these_energies": {"favours_the_defect": "most", "chemical_potentials_from_elements_at_0_K_eV": {"O": -5.86, "As": -3.11}, "in_equilibrium_with": ["the phases into which the crystal would decompose, in its place", "solid LaAs from the Materials Project", "solid SrSe from the Materials Project", "solid La₂O₃ from the Materials Project", "solid La₆As₅Se from Alexandria", "solid Sr₄As₂O from the Materials Project"]}}, "ground_state": {"method": "r²SCAN+rVV10", "program": "our DFT code", "energy_above_hull_meV_per_atom": 65, "magnetic_order": "none"}, "notes_on_the_results": {"notes": ["Aligned by the mean electrostatic potential, HSE06's valence-band top lies 0.18 eV below r²SCAN+rVV10's, and its conduction-band bottom 0.08 eV above r²SCAN+rVV10's, whose gap is 1.10 eV with the supercell's settings. Unless it is said below, a deep level stays put while those edges move, so its depth changes by that edge's shift.", "The level (+1/0) is shallow: no deeper state of its electron was found by a search that began in PBEsol, and a hydrogen-like model with a calculated band mass of 0.36 free-electron masses binds it by roughly 0.016 eV.", "At a charge of +1, it has 3 La at 2.40 Å, where As had 3 La at 3.00 Å and 3 Sr at 3.15 Å (of which 3 Sr are now 3.96 Å away), and lies 1.0 Å off the site.", "These energies put the crystal 65 meV per atom above its competing phases of other formulas, so it is taken as level with them, which narrows the chemical potentials' range or fixes them.", "Much of the conduction-band bottom lies on La, whose 4f levels r²SCAN+rVV10 misplaces, so the defect's levels are less sure than usual. At a charge of −1 the extra electrons spread widely from each of the search's usual starting structures that settled in PBEsol, whose conduction band lies too low. So four distorted starting structures were relaxed again at a k-point where that band lies 0.27 eV higher. None gave a settled structure with those electrons localised in the gap. A DX centre isn't ruled out.", "O₂ is taken as no richer than at 1000 K and 1 bar, and all else is at 0 K. With the Fermi level less than 0.56 eV above the valence-band top its energy is below zero, so it would form until it had pushed the Fermi level back. No growth is in equilibrium with so unstable a crystal. Its own atoms' chemical potentials are on average 0.07 eV higher than those that are used, and one element's may be many times that, which would shift the formation energies, but not the levels."], "on_the_method": {"known_error": "Twenty donors' levels were 0.15 eV from measured ones on average, but the seven deeper than 0.1 eV were 0.4 off and the worst 1.4; formation energies were 0.5 eV off for Schottky and Frenkel pairs, nearly all in halides, and a like calculation of neutral oxygen vacancies was 0.8 eV off."}}, "run_times": {"this_property": ["Our DFT code, r²SCAN single point, 2 runs (4 atoms): 5 s (108 k-points) and 9 s (338 k-points) on 4 vCPUs (AMD EPYC).", "Our DFT code, r²SCAN single point with band energies, 3 runs (4 atoms): from 5 s (108 k-points, bands at 8 k-points) to 11 s (108 k-points, bands at 69 k-points) on 4 vCPUs (AMD EPYC), summing to 24 s.", "Our DFT code, HSE06 single point (4 atoms, 108 k-points): 16 s on 16 vCPUs (AMD EPYC).", "Our DFT code, r²SCAN DFPT Γ-point phonons, permittivity and Born charges with their ground state (4 atoms, 196 k-points, further k-points of its own for the field's response): 23 s on 16 vCPUs (AMD EPYC).", "pydefect, finite-size charge corrections, 9 runs: 2 to 3 s each on 4 vCPUs, summing to 26 s.", "Its runs, timed or not, include those on the perfect crystal, and any on an element, but not those behind its hull of competing phases."]}}